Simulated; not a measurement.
{"formula": "Li2PbUCl8", "space_group": "P-1", "property": "band gap", "method": {"name": "HSE06, without phonons or spin–orbit coupling", "program": "dft", "known_error": "We have no test on such magnets, and in our tests on four magnetic dioxides of actinides HSE06 missed the measured gap by 0.3 eV on average."}, "notes": ["The least direct gap is taken within one spin.", "Spin–orbit coupling, which is left out, may narrow this gap.", "In our tests on 186 insulators with lead, it took 0.3 eV off the gap in the median, and up to 1.4.", "Coordinates of k are in the reciprocal axes of the conventional cell.", "The remaining notes are on the crystal's structure and ground state.", "The ground state's moments on uranium are the spins alone, without the orbital moments that spin–orbit coupling brings. The real moments on uranium, and their order, may be quite different, or they may vanish.", "r²SCAN+U can choose the wrong magnetic order, or give one to a crystal that really has none."], "caution": "The crystal's structure or ground state is in some doubt; see the notes after the results.", "values": {"band_gap_eV": 3.13, "gap_type": "indirect", "valence_top_at": "zone-boundary point k = (0, 0, 0.5)", "conduction_bottom_at": "zone-boundary point k = (0.5, 0, 0)", "least_direct_gap_eV": 3.17, "least_direct_gap_at": "zone-boundary point k = (0, 0, 0.5)", "band_gap_with_spin_orbit_eV": null, "sizes_of_the_largest_moments_within_atomic_spheres_μB": {"U": 1.86}}, "structure": {"cell": {"a": 6.455, "b": 6.683, "c": 8.591, "alpha": 107.83, "beta": 90.32, "gamma": 100.57}, "sites": [["Li", "2i", 0.4556, 0.6387, 0.1717], ["Pb", "1a", 0, 0, 0], ["U", "1b", 0, 0, 0.5], ["Cl", "2i", 0.115, 0.7714, 0.6727], ["Cl", "2i", 0.1144, 0.753, 0.2106], ["Cl", "2i", 0.3712, 0.2475, 0.5605], ["Cl", "2i", 0.4063, 0.2667, 0.0528]], "relaxed_in": "r²SCAN+U (U = 1 eV on uranium)", "starting_structure": "a calculated one from the Alexandria database"}, "ground_state": {"method": "r²SCAN+U", "program": "dft", "energy_above_hull_meV_per_atom": 34, "band_gap_eV": 1.77, "band_gap_with_spin_orbit_eV": 1.68, "magnetic_order": "ferromagnetic", "kind_of_order_is_decided_in_this_method": false}, "notes_on_the_results": {"notes": ["Both edges belong to the majority spin.", "HSE06 with spin–orbit coupling isn't set up here for magnets. The change that the coupling makes in r²SCAN+U would leave a gap of 3.04 eV, but what it does to this partly filled shell there needn't hold in HSE06.", "The remaining notes are on the crystal's structure and ground state.", "The magnetic order is undecided, since the lowest states are too close to rank with confidence."]}, "run_times": {"this_property": ["HSE06 single point with band energies, 2 runs (12 atoms, 24 k-points, bands at 4 k-points, spin-polarised): 7.4 to 7.8 min each on 16 vCPUs.", "PBEsol+U single point, 2 runs (12 atoms, 12 k-points, spin-polarised): 13 to 59 s each on 4 vCPUs (Intel Xeon).", "PBEsol+U search for the lowest filling of the orbitals (12 atoms, 12 k-points, spin-polarised, light settings): 59 s on 4 vCPUs (Intel Xeon).", "Together these used 4.2 vCPU-hours."]}}